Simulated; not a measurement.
{"formula": "Sr3Se2S", "space_group": "P-3m1", "property": "effective masses", "method": {"name": "r²SCAN+rVV10 without spin–orbit coupling or phonons, as the bare bands' conductivity masses, averaged over each edge's carriers at 300 K", "program": "The DFT code and BoltzTraP2 26.3.1", "known_error": "In our tests against HSE06 with spin–orbit coupling, r²SCAN's mean masses were 8% off for the electrons of 12 semiconductors and 13% off for the holes of nine, which were mostly too light."}, "notes": ["A carrier's mass is the harmonic mean over directions.", "The distance to the next band is the least at one k-point, among the states within 0.1 eV of the edge.", "Spin–orbit coupling splits a degenerate valence top, and can make the holes' density-of-states mass lighter.", "The remaining notes are on the crystal's structure and ground state.", "The gap in r²SCAN+rVV10 is typically 20 to 30% too narrow, by our tests."], "values": {"electron_mass_mₑ": 0.4, "electron_density_of_states_mass_mₑ": 0.99, "effective_density_of_conduction_states_at_300_K_per_cm3": 2.5e+19, "conduction_bottom_at": "M", "distance_to_the_next_conduction_band_eV": 1.61, "hole_mass_mₑ": 0.88, "hole_masses_by_direction_mₑ": {"in the ab plane": 0.82, "along c": 1.0}, "hole_density_of_states_mass_mₑ": 1.4, "effective_density_of_valence_states_at_300_K_per_cm3": 4.2e+19, "valence_top_at": "Γ", "distance_to_the_next_valence_band_eV": 0.0}, "structure": {"cell": {"a": 4.359, "c": 10.686}, "sites": [["Sr", "1a", 0, 0, 0], ["Sr", "2d", "1/3", "2/3", 0.3406], ["Se", "2d", "1/3", "2/3", 0.8297], ["S", "1b", 0, 0, 0.5]], "relaxed_in": "r²SCAN+rVV10", "starting_structure": "a calculated one from the Open Quantum Materials Database"}, "ground_state": {"method": "r²SCAN+rVV10", "program": "dft", "energy_above_hull_meV_per_atom": 5, "magnetic_order": "none"}, "notes_on_the_results": {"notes": ["Two bands meet at the valence top."]}, "run_times": {"this_property": ["r²SCAN+rVV10 single point with band energies, 2 runs (6 atoms, 81 k-points): 10 s (bands at 50 k-points) and 12 s (bands at 63 k-points) on 4 vCPUs (AMD EPYC).", "r²SCAN+rVV10 single point with band energies, 4 runs (6 atoms, 81 k-points): from 8 s (bands at 192 k-points) to 32 s (bands at 259 k-points) on 16 vCPUs, summing to 62 s.", "BoltzTraP2, band interpolation and Boltzmann transport (6 atoms, 5 bands, 524 irreducible k-points): 39 s on 4 vCPUs (Intel Xeon).", "Together these used 21 vCPU-minutes."]}}